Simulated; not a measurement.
{"formula": "Tl", "space_group": "P6_3/mmc", "property": "the elastic constants, and the bulk, shear and Young's moduli", "method": {"name": "small strains, starting from the crystal as relaxed in optB88-vdW", "program": "VASP 6.6.1", "run_in": "optB88-vdW", "as_run": ["VASP strained the relaxed crystal, in optB88-vdW."], "in_general": "The cell is strained slightly along each independent direction, its atoms are relaxed, and the elastic constants are read from the stresses, in the ground state's own method and magnetic order. The moduli are Hill's means for a dense polycrystal at 0 K. They say how a perfect crystal gives at first, and nothing of when it yields or breaks. Our DFT code, VASP or ABINIT gives the forces and stresses, and our own scripts fit the constants to them. Outside our DFT code they also relax the atoms, and they correct VASP's stress for its cutoff."}, "notes": ["VASP strained the relaxed crystal, in optB88-vdW."], "structure": {"cell": {"a": 3.561, "c": 5.604}, "sites": [["Tl", "2c", "1/3", "2/3", 0.25]], "relaxed_in": "optB88-vdW", "starting_structure": "a measured one from the Crystallography Open Database"}, "values": {"bulk_modulus_in_GPa": 30, "shear_modulus_in_GPa": 6, "Young's_modulus_in_GPa": 17}, "notes_on_the_results": {"notes": ["Elastic constants in GPa (atoms relaxed under strains of about 2%, x along a and y in the plane of a and b): C₁₁ = 35.6, C₁₂ = 28.2, C₁₃ = 24.0, C₃₃ = 50.4, C₄₄ = 7.5.", "A polycrystal, by Hill's mean: bulk modulus 30.3 GPa, shear modulus 6.2 GPa, Young's modulus 17.4 GPa, Poisson's ratio 0.40."]}, "run_times": {"this_calculation": ["The learned potential PET-OMat, finite-difference Hessian to precondition DFT's relaxation, 4 runs (2 atoms): 1 to 14 s each on 4 vCPUs (AMD EPYC), summing to 30 s.", "VASP, optB88-vdW relaxation in a fixed cell for the elastic constants, 4 runs (2 atoms, 7,935 k-points): from 70 s (1 step) to 11 min (3 steps) on 16 vCPUs, summing to 22 min.", "Together these used 6.0 vCPU-hours."]}}